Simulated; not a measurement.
{"formula": "BaCu2SnSe4", "space_group": "Ama2", "property": "surface energy and band edges", "of": {"face": "(1 0 0)", "termination": "half a plane of Ba, with Se at 0.76 Å beneath it as cut"}, "method": {"name": "r²SCAN+rVV10 on a slab, with HSE06 for the band edges that are marked so", "program": "dft", "known_error": "In our tests on ten faces, ionisation energies were on average 0.4 eV off in HSE06 and 0.8 in r²SCAN, and up to 1.1 and 1.7 too low (MgO), and seven faces' affinities 0.3 and 0.4 eV off on average, and up to 0.9 and 1.2; the surface energy is untested."}, "notes": ["The cut leaves half of one plane on each side, and a face that ends in a whole plane can have very different values.", "The cut breaks 10.6 Ba–Se (3.32 to 3.40 Å) and 5.3 Cu–Se (2.47 Å) bonds per nm², for the two new faces together.", "The slab is bare and stoichiometric. A learned potential (PET-OMat) chose its cut and starting positions, from which r²SCAN+rVV10 relaxed it, with its middle held. A reconstruction may have been missed.", "The values leave out spin–orbit coupling.", "The remaining notes are on the crystal's structure and ground state.", "r²SCAN+rVV10 puts Cu's and Ag's filled d levels too high, so such a compound's gap is typically 0.6 to 1.1 eV too narrow, and can close."], "caution": "Some of these results are doubtful; see the notes after them.", "values": {"surface_energy_J_per_m2": 0.58, "ionisation_energy_eV": 3.74, "electron_affinity_eV": 2.96, "ionisation_energy_hse06_eV": 4.25, "electron_affinity_hse06_eV": 2.68, "gap_at_face_eV": 0.78, "tensile_surface_stress_averaged_over_directions_N_per_m": 0.2, "outer_atoms_move_out_from_slab_middle_A": {"Ba": -0.49}}, "structure": {"cell": {"a": 11.031, "b": 11.232, "c": 6.745}, "sites": [["Ba", "4a", 0, 0, 0], ["Cu", "8c", 0.1297, 0.2201, 0.404], ["Sn", "4b", 0.25, 0.3514, 0.9044], ["Se", "4b", 0.25, 0.062, 0.253], ["Se", "4b", 0.25, 0.3901, 0.2763], ["Se", "8c", 0.0693, 0.2443, 0.7461]], "relaxed_in": "r²SCAN+rVV10", "starting_structure": "a measured one from the Crystallography Open Database", "slab": {"atoms": 64, "thickness_A": 22.1, "surface_cell": {"a": 6.74, "b": 11.23, "gamma": 90.0}}}, "ground_state": {"method": "r²SCAN+rVV10", "program": "dft", "energy_above_hull_meV_per_atom": 4, "magnetic_order": "none"}, "notes_on_the_results": {"notes": ["Relaxing moves Cu atoms by up to 1.1 Å, so the values are of a face that has rearranged, and may no longer end as it was cut."]}, "run_times": {"this_property": ["The learned potential PET-OMat, first guess at the structure, which DFT may not use (16 atoms): 11 s on 4 vCPUs (AMD EPYC).", "The learned potential PET-OMat, screening and relaxations of candidate slabs, 3 runs (at most 128 atoms): from 50 s (1 face) to 5.8 min (13 faces) on 16 vCPUs (Intel Xeon), summing to 7.9 min.", "r²SCAN+rVV10 single point, 22 runs: from 20 s (32 atoms, 6 k-points, cell with vacuum) to 5.2 min (96 atoms, 25 k-points, cell with vacuum) on 16 vCPUs (AMD EPYC), summing to 30 min.", "r²SCAN+rVV10 single point, 2 runs (16 atoms, 90 k-points): 59 to 63 s each on 4 vCPUs (AMD EPYC).", "r²SCAN+rVV10 relaxation in a fixed cell, 7 runs (cell with vacuum): from 31 s (32 atoms, 8 k-points, 5 steps) to 3.7 min (64 atoms, 8 k-points, 7 steps) on 16 vCPUs (AMD EPYC), summing to 10 min.", "HSE06 single point with band energies (16 atoms, 48 k-points, bands at 2 k-points): 2.1 min on 16 vCPUs (Intel Xeon).", "r²SCAN+rVV10 single point with band energies, 2 runs (16 atoms, bands at 1 k-point): 25 s (48 k-points) and 37 s (63 k-points) on 4 vCPUs (AMD EPYC).", "r²SCAN+rVV10 single point with band energies, 2 runs (15 k-points, bands at 14 k-points, cell with vacuum): 99 s (48 atoms) and 3.3 min (64 atoms) on 16 vCPUs (AMD EPYC).", "HSE06 single point, 3 runs (32 atoms, cell with vacuum): from 2.2 min (6 k-points) to 3.0 min (8 k-points) on 16 vCPUs (AMD EPYC), summing to 7.5 min.", "Together these used 17 vCPU-hours.", "These runs were for 5 cuts of its faces together."]}}